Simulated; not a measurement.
{"formula": "La2IrPd3In2", "space_group": "P3m1", "property": "Bader charges", "method": {"name": "r²SCAN, with Bader's analysis of the density", "program": "our DFT code", "known_error": "In our tests on over 100 crystals, our DFT code's and VASP's mean charges of an element differed by 0.01 e in the median, and by about 0.3 e at most, in perchlorates, where our DFT code's match a calculation with all the electrons."}, "notes": ["Sites are numbered by element in the order of the structure's list, and are given only where an element's atoms differ by 0.05 e or more.", "A Bader charge is not an oxidation state: in a salt it's usually smaller, and in an alloy it also counts how the atoms share the space.", "Our own script averages the atoms' charges, and gives any maximum of the density on a bond between two like atoms of a non-metal or metalloid to those atoms.", "Electrons between the atoms, as in an electride, count as an atom's unless the density has a maximum there.", "The values leave out spin–orbit coupling."], "structure": {"cell": {"a": 4.631, "c": 9.445}, "sites": [["La", "1a", 0, 0, 0], ["La", "1b", "1/3", "2/3", 0.4854], ["Ir", "1a", 0, 0, 0.3144], ["Pd", "1a", 0, 0, 0.675], ["Pd", "1b", "1/3", "2/3", 0.1596], ["Pd", "1b", "1/3", "2/3", 0.8206], ["In", "1c", "2/3", "1/3", 0.2549], ["In", "1c", "2/3", "1/3", 0.7463]], "relaxed_in": "r²SCAN", "starting_structure": "a calculated one from the Open Quantum Materials Database"}, "values": {"mean_charges_e": {"La": 1.54, "Ir": -1.33, "Pd": -0.81, "In": 0.35}, "charges_of_unlike_sites_e": {"Pd1": -0.8, "Pd2": -0.78, "Pd3": -0.85, "In1": 0.39, "In2": 0.3}, "mean_basin_volumes_Å3": {"La": 21.7, "Ir": 25.1, "Pd": 21.9, "In": 20.6}}, "ground_state": {"method": "r²SCAN", "program": "our DFT code", "energy_above_hull_meV_per_atom": 49, "magnetic_order": "none"}, "run_times": {"this_property": ["Our DFT code, r²SCAN single point with Bader charges (8 atoms, 576 k-points): 41 s on 4 vCPUs (AMD EPYC)."]}}